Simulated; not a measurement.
{"formula": "Sr5Fe4MoO15", "space_group": "C2/m", "property": "electric field gradients and quadrupole couplings", "method": {"name": "r²SCAN+U (U = 2.5 eV on Fe and 2.7 eV on Mo)", "program": "dft", "known_error": "In our tests on 74 crystals, none a known magnet or with a U, 83 quadrupole couplings lay typically 10% from the measured ones, but small ones can be far off, and in four salts with nearly degenerate d orbitals Fe's Mössbauer splittings were mostly 1.6 to 3 times too large."}, "notes": ["The gradients are for atoms at rest. Vzz is the tensor's principal value of largest size. A coupling is the size of eQVzz/h, for the isotope's tabulated quadrupole moment Q (Stone, IAEA, INDC(NDS)-0833, 2021). A site's number counts its element's sites in the structure's order.", "The remaining notes are on the crystal's structure and ground state.", "In our tests on oxides, the gap in r²SCAN with a U missed measured ones by 0.5 eV on average, and was about as often too wide as too narrow.", "r²SCAN+U can choose the wrong magnetic order, or give one to a crystal that really has none."], "caution": "The crystal's structure or ground state is in some doubt; see the notes after the results.", "structure": {"cell": {"a": 16.565, "b": 5.518, "c": 6.771, "beta": 105.74}, "sites": [["Sr", "2a", 0, 0, 0], ["Sr", "4i", 0.2039, 0, 0.8058], ["Sr", "4i", 0.3946, 0, 0.6026], ["Fe", "4i", 0.2032, 0, 0.2982], ["Fe", "4i", 0.3985, 0, 0.0901], ["Mo", "2c", 0, 0, 0.5], ["O", "2b", 0, 0.5, 0], ["O", "4f", 0.25, 0.25, 0.5], ["O", "4i", 0.0987, 0, 0.4086], ["O", "4i", 0.304, 0, 0.1988], ["O", "8j", 0.0469, 0.2447, 0.6961], ["O", "8j", 0.1495, 0.2461, 0.1025]], "relaxed_in": "r²SCAN+U (U = 2.5 eV on Fe and 2.7 eV on Mo)", "starting_structure": "a calculated one from the Materials Project"}, "values": {"sites": {"Sr1": {"Vzz_1e21_V_per_m2": 2.74, "asymmetry": 0.03, "isotope": "87Sr", "quadrupole_coupling_size_MHz": 20.2, "highest_NQR_line_MHz": 3.37}, "Sr2": {"Vzz_1e21_V_per_m2": 1.59, "asymmetry": 0.25, "isotope": "87Sr", "quadrupole_coupling_size_MHz": 11.7, "highest_NQR_line_MHz": 1.94}, "Sr3": {"Vzz_1e21_V_per_m2": -2.2, "asymmetry": 0.1, "isotope": "87Sr", "quadrupole_coupling_size_MHz": 16.2, "highest_NQR_line_MHz": 2.7}, "Fe1": {"Vzz_1e21_V_per_m2": 4.01, "asymmetry": 0.11}, "Fe2": {"Vzz_1e21_V_per_m2": -4.46, "asymmetry": 0.0}, "Mo": {"Vzz_1e21_V_per_m2": -1.47, "asymmetry": 0.21, "isotope": "95Mo", "quadrupole_coupling_size_MHz": 0.781, "highest_NQR_line_MHz": 0.232}, "O1": {"Vzz_1e21_V_per_m2": 10.5, "asymmetry": 0.0, "Vzz_axis": "towards a neighbouring Fe", "isotope": "17O", "quadrupole_coupling_size_MHz": 6.47, "highest_NQR_line_MHz": 1.94}, "O2": {"Vzz_1e21_V_per_m2": 8.8, "asymmetry": 0.18, "Vzz_axis": "towards a neighbouring Fe", "isotope": "17O", "quadrupole_coupling_size_MHz": 5.44, "highest_NQR_line_MHz": 1.62}, "O3": {"Vzz_1e21_V_per_m2": 3.4, "asymmetry": 0.03, "Vzz_axis": "along its bonds to Fe and Mo", "isotope": "17O", "quadrupole_coupling_size_MHz": 2.1, "highest_NQR_line_MHz": 0.63}, "O4": {"Vzz_1e21_V_per_m2": 14.0, "asymmetry": 0.01, "Vzz_axis": "towards a neighbouring Fe", "isotope": "17O", "quadrupole_coupling_size_MHz": 8.68, "highest_NQR_line_MHz": 2.6}, "O5": {"Vzz_1e21_V_per_m2": 3.47, "asymmetry": 0.01, "Vzz_axis": "along its bonds to Fe and Mo", "isotope": "17O", "quadrupole_coupling_size_MHz": 2.15, "highest_NQR_line_MHz": 0.644}, "O6": {"Vzz_1e21_V_per_m2": 12.1, "asymmetry": 0.06, "Vzz_axis": "towards a neighbouring Fe", "isotope": "17O", "quadrupole_coupling_size_MHz": 7.51, "highest_NQR_line_MHz": 2.25}}}, "ground_state": {"method": "r²SCAN+U", "program": "dft", "energy_above_hull_meV_per_atom": 11, "magnetic_order": "ferrimagnetic", "kind_of_order_is_decided_in_this_method": false}, "notes_on_the_results": {"notes": ["By Löwdin's projections, O1's p orbital along the axis of Vzz holds 1.53 electrons, and the two across it 1.76 each on average; O4's p orbital along the axis of Vzz holds 1.45 electrons, and the two across it 1.77 each on average; O6's p orbital along the axis of Vzz holds 1.49 electrons, and the two across it 1.76 each on average. These counts move charge from anions to cations, so they compare only between sites with like neighbours, and to about 0.03 electron. In our tests such counts followed large changes of a gradient, but not always those of about 10%.", "The gradients are those of the magnetic state, whose order, uneven filling of the orbitals or slight distortion can give a site a gradient or an asymmetry that the structure's symmetry forbids. Where it makes a site's atoms differ, the largest is given. Vzz runs from +2.66 to +3.40 at O3, from +6.3 to +14.0 at O4, from +3.36 to +3.47 at O5, from +7.2 to +12.1 at O6, from +1.31 to +1.59 at Sr2, from −2.20 to +0.65 at Sr3, from +0.74 to +4.01 at Fe1 and from −4.46 to +2.24 at Fe2. An NQR line leaves out the hyperfine field of that order, which would split it.", "The remaining notes are on the crystal's structure and ground state.", "The magnetic order is undecided, since the lowest states are too close to rank with confidence.", "In its magnetic order, a distortion shifts atoms by up to 0.08 Å, which is averaged out in the structure that is given.", "The electrons with a U may settle in several states, and this is the lowest that a search found in this cell."]}, "run_times": {"this_property": ["r²SCAN+U single point with electric field gradients (25 atoms, 147 k-points, spin-polarised): 86 s on 16 vCPUs (AMD EPYC).", "r²SCAN+U single point (25 atoms, 147 k-points, spin-polarised): 1.8 min on 16 vCPUs (AMD EPYC).", "Together these used 51 vCPU-minutes."]}}